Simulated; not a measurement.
{"formula": "NiPdGaF6", "space_group": "C2/c", "property": "relaxed structure and formation energy", "method": {"name": "r²SCAN+U (U = 2.4 eV on Ni)", "program": "dft", "known_error": "On oxides and halides with a U in our tests, it missed measured formation enthalpies by 0.03 eV per atom and volumes by 1% on average. Its competing phases and elements may have used any of our builds. Put on one zero, their energies agreed within 0.13 meV per atom in nine of ten, but about one magnetic run in fifty ended in another state."}, "notes": ["A learned potential took the relaxation's first steps, and DFT finished it. No distortion of lower symmetry was looked for, except any that an order of spins or orbitals brings, so the crystal may be unstable against one.", "The hull is built from a list of measured and predicted phases of these elements, in the same method. Most of those were relaxed by a learned potential and then loosely by DFT, which in a few left the potential's cell as it was.", "The energies of the metals with a U, and of O₂, F₂ and Cl₂, each have a shift that is fitted to measured formation enthalpies.", "In our tests on fluorides of Cr and Co, the method favoured the metal's higher valence by about 0.2 eV per metal atom, which bears on the energy above the hull.", "A label such as F1 counts that element's sites, in the structure's order.", "Our list of phases has no other structure of this formula, so none was compared.", "Its gap is called direct or indirect in the zone of the magnetic cell, which is twice as large as the crystal's primitive cell and folds its bands.", "r²SCAN+U can choose the wrong magnetic order, or give one to a crystal that really has none."], "caution": "Some of these results are doubtful; see the notes after them.", "structure": {"cell": {"a": 5.18, "b": 9.058, "c": 10.263, "beta": 94.54}, "sites": [["Ni", "4e", 0, 0.3722, 0.25], ["Pd", "4a", 0, 0, 0], ["Ga", "4e", 0, 0.7057, 0.25], ["F", "8f", 0.1499, 0.4538, 0.8523], ["F", "8f", 0.1867, 0.1472, 0.8552], ["F", "8f", 0.2151, 0.2221, 0.3497]], "relaxed_in": "r²SCAN+U (U = 2.4 eV on Ni)", "before_relaxation": {"source": "a calculated one from the Alexandria database", "space_group": "P-31c", "cell": {"a": 5.293, "c": 10.173}, "sites": [["Ni", "2c", "1/3", "2/3", 0.25], ["Pd", "2b", 0, 0, 0], ["Ga", "2d", "2/3", "1/3", 0.25], ["F", "12i", 0.0145, 0.3768, 0.6456]]}}, "values": {"formation_energy_eV_per_atom": -2.165, "energy_above_hull_meV_per_atom": 139, "band_gap_eV": 1.16, "gap_is_direct": false, "least_direct_gap_eV": 1.17, "density_g_per_cm3": 4.83, "volume_Å3_per_atom": 13.33, "magnetic_order": "antiferromagnetic", "kind_of_order_is_decided_in_this_method": false, "net_moment_μB_per_formula_unit": 0.0, "dimensions_of_bonding": 3, "is_polar": false, "nearest_neighbours_Å": {"Ga–F": 1.87, "Ni–F": 1.99, "Pd–F": 2.27}, "neighbours": {"Ni": "6 F (2 at 1.99, 2 at 2.02 and 2 at 2.03 Å) [NiF₆ octahedron, angles 77 to 96°]", "Pd": "6 F (2 at 2.27, 2 at 2.31 and 2 at 2.82 Å) [PdF₄ square; 2 more F at 3.25 Å]", "Ga": "6 F (2 at 1.87, 2 at 1.91 and 2 at 1.93 Å) [GaF₆ octahedron, angles 82 to 94°]", "F1": "1 Ga at 1.91 Å, 1 Ni at 2.02 Å (Ga–F–Ni 100°) and 1 Pd at 2.31 Å", "F2": "1 Ga at 1.93 Å, 1 Ni at 2.03 Å and 1 Pd at 2.27 Å", "F3": "1 Ga at 1.87 Å, 1 Ni at 1.99 Å (Ga–F–Ni 102°) and 1 Pd at 2.82 Å"}, "shortest_distances_of_other_pairs_Å": {"Ni–Ga": 3.0, "Ni–Pd": 3.69, "Pd–Ga": 3.7}, "lowest_mixture_of_other_formulas": [{"formula": "GaF3", "space_group": "R-3c", "share_of_atoms": 0.444, "formation_energy_eV_per_atom": -2.918, "structure_is_from": "the Materials Project"}, {"formula": "NiF2", "space_group": "P4_2/mnm", "share_of_atoms": 0.333, "formation_energy_eV_per_atom": -2.309, "structure_is_from": "the Materials Project"}, {"formula": "PdF2", "space_group": "Pa-3", "share_of_atoms": 0.167, "formation_energy_eV_per_atom": -1.426, "structure_is_from": "the Materials Project"}, {"formula": "Pd", "share_of_atoms": 0.056}], "energy_above_that_mixture_meV_per_atom": 139}, "notes_on_the_results": {"notes": ["The crystal's relaxation began in space group P-31c with 18 atoms in the primitive cell, and didn't keep that symmetry.", "Through its 6 F, Ni shares edges with 3 Ga, and corners with 6 Pd. Through its 6 F, Pd shares corners with 6 Ni and 6 Ga. Through its 6 F, Ga shares edges with 3 Ni, and corners with 6 Pd.", "The formation energy is relative to Ni's fitted energy, fcc Pd (ferromagnetic in r²SCAN, unlike the real metal; the moments lower that metal by about 10 meV per Pd atom), α-Ga and F₂'s fitted energy.", "The PdF₂ in the mixture lies 2 meV per atom below its usual form, which is in space group P4_2/mnm (COD 2310524).", "The magnetic order is undecided, since the lowest states are too close to rank with confidence.", "The gap depends on the order: in r²SCAN+U and on the same k-points, another state, with a net moment of 1.0 μB per formula unit, has a gap that is 0.08 eV narrower.", "Occupations of the d shells' natural orbitals, out of 1 for each spin, with U = 2.4 eV on Ni: Ni, majority 1.00 × 5 and minority 1.00 × 3, 0.11, 0.10.", "The crystal has moments on Pd, which has no U, and in our tests on such compounds the gap in r²SCAN+U was typically a third of HSE06's."]}, "run_times": {"relaxation_and_ground_state": ["The learned potential PET-OMat, first guess at the structure, which DFT may not use (18 atoms): 10 s on 4 vCPUs (AMD EPYC).", "r²SCAN+U single point, 4 runs (18 atoms): from 14 s (48 k-points, spin-polarised) to 19 s (108 k-points, spin-polarised, light settings) on 4 vCPUs (AMD EPYC), summing to 64 s.", "r²SCAN+U single point, 26 runs (spin-polarised): from 9 s (18 atoms, 150 k-points, light settings) to 96 s (36 atoms, 96 k-points) on 16 vCPUs (AMD EPYC), summing to 15 min.", "r²SCAN+U search for the lowest filling of the orbitals (18 atoms, 12 k-points, spin-polarised, light settings): 35 s on 4 vCPUs (AMD EPYC).", "r²SCAN+U relaxation, 6 runs (spin-polarised): from 26 s (18 atoms, 500 k-points, 2 steps) to 2.6 min (36 atoms, 54 k-points, 14 steps) on 16 vCPUs (AMD EPYC), summing to 6.5 min.", "r²SCAN+U single point with band energies, 2 runs (36 atoms, 96 k-points, spin-polarised): 52 s (bands at 30 k-points) and 78 s (bands at 74 k-points) on 16 vCPUs (AMD EPYC).", "Together these used 6.4 vCPU-hours."]}}